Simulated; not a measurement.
{"formula": "C7H10N2O2", "space_group": "P-1", "property": "orbital make-up of the electronic states", "method": {"name": "r²SCAN+rVV10, with Löwdin's projections of the states", "program": "our DFT code", "known_error": "In our tests on 61 crystals, our DFT code and VASP agreed within 0.05 eV on a centre and 1 point on a share nine times in ten, but another choice of orbitals often changes a share by 10 to 60% of itself, and typically moves a centre by 0.1 eV, or by 0.3 for an early metal's d and 0.7 for a metal's p."}, "notes": ["Our DFT code projects the states on free atoms' orbitals, made orthogonal by Löwdin's method, and our own script averages over energy, so counts and shares are approximate.", "A shell's centre is the mean energy of the middle 80% of its filled states, over all its element's atoms, and its marks are the means around their 10% and 90% points. Its count includes its share of the bonds, so a formally empty shell has one too.", "What a shell has below the lowest energy that is counted, as in the 2s bands of N, O and F, is left out, so its count can be short.", "Energies are from the valence-band top, and states are counted down to −12 eV. A shell may have gaps between its marks, so its centre is a mean and needn't be a level. Weight in a distant band can pull a mark far out, and the centre too.", "The shares of the highest filled and the lowest empty state are means over any states that are degenerate with them. Those within 0.3 eV can differ, since a flatter band nearby can outweigh that state.", "The rest of the states lies in shells that aren't named, such as most elements' outer s, or in no orbital, as between the atoms.", "The remaining notes are on the crystal's structure and ground state.", "In a crystal of molecules, the gap in r²SCAN+rVV10 was typically 35 to 45% narrower than by G₀W₀ in our tests."], "structure": {"cell": {"a": 6.9, "b": 7.312, "c": 8.158, "alpha": 97.93, "beta": 93.96, "gamma": 113.92}, "sites": [["C", "2i", 0.0108, 0.1926, 0.3078], ["C", "2i", 0.0737, 0.368, 0.802], ["C", "2i", 0.1102, 0.7461, 0.1305], ["C", "2i", 0.1133, 0.7962, 0.9716], ["C", "2i", 0.2663, 0.2856, 0.1027], ["C", "2i", 0.3177, 0.794, 0.2247], ["C", "2i", 0.4938, 0.7519, 0.4653], ["H", "2i", 0.0704, 0.0829, 0.3407], ["H", "2i", 0.0959, 0.3373, 0.3941], ["H", "2i", 0.1595, 0.8644, 0.6837], ["H", "2i", 0.2703, 0.8589, 0.9316], ["H", "2i", 0.2707, 0.2351, 0.9719], ["H", "2i", 0.3562, 0.4506, 0.1345], ["H", "2i", 0.3444, 0.2164, 0.178], ["H", "2i", 0.3981, 0.0868, 0.5061], ["H", "2i", 0.428, 0.3307, 0.6043], ["H", "2i", 0.4456, 0.6925, 0.5779], ["O", "2i", 0.2969, 0.7216, 0.3688], ["O", "2i", 0.4914, 0.887, 0.1812], ["N", "2i", 0.0463, 0.2216, 0.1371], ["N", "2i", 0.2203, 0.4677, 0.7432]], "relaxed_in": "r²SCAN+rVV10", "starting_structure": "a measured one from the Crystallography Open Database"}, "values": {"filled_shells": {"C 2p": {"electrons_per_atom": 2.7, "centre_eV": -5.35, "lower_mark_eV": -9.0, "upper_mark_eV": -2.3}, "H 1s": {"electrons_per_atom": 0.6, "centre_eV": -5.33, "lower_mark_eV": -8.9, "upper_mark_eV": -2.8}, "O 2p": {"electrons_per_atom": 4.4, "centre_eV": -3.93, "lower_mark_eV": -7.6, "upper_mark_eV": -1.3}, "N 2p": {"electrons_per_atom": 3.2, "centre_eV": -3.84, "lower_mark_eV": -7.4, "upper_mark_eV": -0.6}}, "shares_within_0.3_eV_of_the_valence_band_top_percent": {"N 2p": 42, "C 2p": 40, "O 2p": 10, "H 1s": 7, "the rest": 1}, "shares_within_0.3_eV_of_the_conduction_band_bottom_percent": {"C 2p": 60, "N 2p": 22, "O 2p": 9, "H 1s": 5, "the rest": 5}, "shares_of_the_highest_filled_state_percent": {"N 2p": 43, "C 2p": 39, "O 2p": 9, "H 1s": 7, "the rest": 1}, "shares_of_the_lowest_empty_state_percent": {"C 2p": 57, "N 2p": 22, "O 2p": 10, "H 1s": 6, "the rest": 4}}, "ground_state": {"method": "r²SCAN+rVV10", "program": "our DFT code", "energy_above_hull_meV_per_atom": 230, "magnetic_order": "none"}, "notes_on_the_results": {"notes": ["The remaining notes are on the crystal's structure and ground state.", "Its volume ends 9% smaller and its cell's b ends 6% shorter than in the measured structure from which it began. The calculation leaves out thermal and zero-point expansion."]}, "run_times": {"this_property": ["Our DFT code, r²SCAN+rVV10 single point with density of states (42 atoms, 48 k-points, 567-point k-mesh for the density of states): 1.9 min on 16 vCPUs (Intel Xeon)."]}}